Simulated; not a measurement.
{"series": "Core levels after adsorption of the compounds MCl4 on AlN(10-10), with one NH₂ on each top Al and one H on each top N", "what_changes": "the central atom M", "about": "These values are gathered from the members' own records, and the series may have further members that aren't given here. A pair of members is compared in the methods that have both. The methods disagree on it if two put it in opposite orders, each by more than any stated margin, and it's otherwise too close to tell if one is within that margin. Signs are counted likewise. A percentage is null where the mean size is within the margin. Agreement between methods doesn't show that they're right.", "quantities": [{"quantity": "shift of the named atom's line from the free molecule's, in eV", "methods_and_checks": ["Plane-wave PAW DFT in VASP 6.6.1, as the difference of total energies with and without a core hole, corrected on a surface for the hole's periodic images. Each functional takes the same structure, which r²SCAN+rVV10 in our DFT code relaxed, mostly from a learned potential's proposal. Each element's binding energies are tied to one measured line, so the functionals' agreement on their size shows little, and it's their changes between members that test them. The runs have a frozen core, and on our test molecules r²SCAN's 2p shifts of Al, Si, P and S were on average 6 to 7% larger than all-electron PySCF's, by up to 0.6 eV, and some metals' were off by as large a share or more. A small shift whose initial- and final-state parts nearly cancel can be off by a larger one. A member with unlike atoms of an element gives the sort that its note names. Unless the quantity names an element, that atom can be of another element from one member to the next, as the one that binds comes first. Outside metals each face has its own zero, its vacuum level, so a change of binding energy between faces includes that of their potentials, and spectra wouldn't show it as it stands. Members can differ in their site and coverage, and their own records have the known errors."], "members": [{"member": "SiCl4", "note": "2p3/2 of Si in SiCl4, bonded to 4 Cl, and to 2 N of the surface; counted from free SiCl4's Si bonded to 4 Cl; its sort is unchecked against measurements", "r²SCAN": -3.5, "HSE06": -3.47, "PBEsol": -3.51}, {"member": "TiCl4", "note": "2p3/2 of Ti in TiCl4, bonded to 4 Cl, and to 2 N of the surface; counted from free TiCl4's Ti bonded to 4 Cl; its own record has a doubt; its sort is unchecked against measurements. Its energy was slow to settle, probably as electrons drifted into a level that the hole pulls down, so every functional's value may include some or all of that transfer.", "r²SCAN": -3.18, "HSE06": -3.31, "PBEsol": -3.19}, {"member": "ZrCl4", "note": "3d5/2 of Zr in ZrCl4, bonded to 4 Cl, and to 2 N of the surface; counted from free ZrCl4's Zr bonded to 4 Cl; its sort is unchecked against measurements", "r²SCAN": -3.15, "HSE06": -3.15, "PBEsol": -3.22}, {"member": "HfCl4", "note": "4f7/2 of Hf in HfCl4, bonded to 4 Cl, and to 2 N of the surface; counted from free HfCl4's Hf bonded to 4 Cl; its sort is unchecked against measurements", "r²SCAN": -3.23, "HSE06": -3.26, "PBEsol": -3.3}], "agreement": {"margin": 0.1, "all methods": {"on_each_member's_sign": {"agree": 4, "disagree": 0}, "on_each_pair's_order": {"agree": 3, "disagree": 0, "too_close_to_tell": 3}}, "HSE06 against r²SCAN": {"on_each_member's_sign": {"agree": 4, "disagree": 0}, "on_each_pair's_order": {"agree": 3, "disagree": 0, "too_close_to_tell": 3}, "mean_difference": -0.0325, "mean_absolute_difference_as_percent_of_the_mean_size": 1.5, "mean_absolute_difference_in_changes_between_members_as_percent_of_their_mean_size": 46.4}, "PBEsol against r²SCAN": {"on_each_member's_sign": {"agree": 4, "disagree": 0}, "on_each_pair's_order": {"agree": 3, "disagree": 0, "too_close_to_tell": 3}, "mean_difference": -0.04, "mean_absolute_difference_as_percent_of_the_mean_size": 1.2, "mean_absolute_difference_in_changes_between_members_as_percent_of_their_mean_size": 21.8}}}, {"quantity": "Cl 2p3/2 binding energy from the clean face's vacuum level, in eV", "methods_and_checks": ["Plane-wave PAW DFT in VASP 6.6.1, as the difference of total energies with and without a core hole, corrected on a surface for the hole's periodic images. Each functional takes the same structure, which r²SCAN+rVV10 in our DFT code relaxed, mostly from a learned potential's proposal. Each element's binding energies are tied to one measured line, so the functionals' agreement on their size shows little, and it's their changes between members that test them. The runs have a frozen core, and on our test molecules r²SCAN's 2p shifts of Al, Si, P and S were on average 6 to 7% larger than all-electron PySCF's, by up to 0.6 eV, and some metals' were off by as large a share or more. A small shift whose initial- and final-state parts nearly cancel can be off by a larger one. A member with unlike atoms of an element gives the sort that its note names. Unless the quantity names an element, that atom can be of another element from one member to the next, as the one that binds comes first. Outside metals each face has its own zero, its vacuum level, so a change of binding energy between faces includes that of their potentials, and spectra wouldn't show it as it stands. Members can differ in their site and coverage, and their own records have the known errors."], "members": [{"member": "SiCl4", "note": "2p3/2 of Cl in SiCl4, bonded to Si; the mean of 2 at 202.12 and 2 at 202.45 in r²SCAN; its sort is unchecked against measurements", "r²SCAN": 202.29, "HSE06": 202.26, "PBEsol": 202.32}, {"member": "TiCl4", "note": "2p3/2 of Cl in TiCl4, bonded to Ti; its sort is unchecked against measurements", "r²SCAN": 202.36, "HSE06": 202.4, "PBEsol": 202.38}, {"member": "ZrCl4", "note": "2p3/2 of Cl in ZrCl4, bonded to Zr; its sort is unchecked against measurements", "r²SCAN": 202.49, "HSE06": 202.49, "PBEsol": 202.5}, {"member": "HfCl4", "note": "2p3/2 of Cl in HfCl4, bonded to Hf; its sort is unchecked against measurements", "r²SCAN": 202.48, "HSE06": 202.47, "PBEsol": 202.5}], "agreement": {"margin": 0.1, "all methods": {"on_each_member's_sign": {"agree": 4, "disagree": 0}, "on_each_pair's_order": {"agree": 2, "disagree": 0, "too_close_to_tell": 4}}, "HSE06 against r²SCAN": {"on_each_member's_sign": {"agree": 4, "disagree": 0}, "on_each_pair's_order": {"agree": 2, "disagree": 0, "too_close_to_tell": 4}, "mean_difference": 0.0, "mean_absolute_difference_as_percent_of_the_mean_size": 0.0, "mean_absolute_difference_in_changes_between_members_as_percent_of_their_mean_size": 30.6}, "PBEsol against r²SCAN": {"on_each_member's_sign": {"agree": 4, "disagree": 0}, "on_each_pair's_order": {"agree": 4, "disagree": 0, "too_close_to_tell": 2}, "mean_difference": 0.02, "mean_absolute_difference_as_percent_of_the_mean_size": 0.0, "mean_absolute_difference_in_changes_between_members_as_percent_of_their_mean_size": 8.3}}}, {"quantity": "shift from the substrate's own line, of a surface atom that the species has changed, in eV", "methods_and_checks": ["Plane-wave PAW DFT in VASP 6.6.1, as the difference of total energies with and without a core hole, corrected on a surface for the hole's periodic images. Each functional takes the same structure, which r²SCAN+rVV10 in our DFT code relaxed, mostly from a learned potential's proposal. Each element's binding energies are tied to one measured line, so the functionals' agreement on their size shows little, and it's their changes between members that test them. The runs have a frozen core, and on our test molecules r²SCAN's 2p shifts of Al, Si, P and S were on average 6 to 7% larger than all-electron PySCF's, by up to 0.6 eV, and some metals' were off by as large a share or more. A small shift whose initial- and final-state parts nearly cancel can be off by a larger one. A member with unlike atoms of an element gives the sort that its note names. Unless the quantity names an element, that atom can be of another element from one member to the next, as the one that binds comes first. Outside metals each face has its own zero, its vacuum level, so a change of binding energy between faces includes that of their potentials, and spectra wouldn't show it as it stands. Members can differ in their site and coverage, and their own records have the known errors."], "members": [{"member": "SiCl4", "note": "1s of surface N bonded to 2 H and Al, and to Si of the species; its sort is unchecked against measurements", "r²SCAN": 2.21, "HSE06": 2.17, "PBEsol": 2.07}, {"member": "TiCl4", "note": "1s of surface N bonded to 2 H and Al, and to Ti of the species; its sort is unchecked against measurements", "r²SCAN": 1.65, "HSE06": 1.64, "PBEsol": 1.51}, {"member": "ZrCl4", "note": "1s of surface N bonded to 2 H and Al, and to Zr of the species; its sort is unchecked against measurements", "r²SCAN": 1.75, "HSE06": 1.73, "PBEsol": 1.61}, {"member": "HfCl4", "note": "1s of surface N bonded to 2 H and Al, and to Hf of the species; its sort is unchecked against measurements", "r²SCAN": 1.8, "HSE06": 1.77, "PBEsol": 1.65}], "agreement": {"margin": 0.1, "all methods": {"on_each_member's_sign": {"agree": 4, "disagree": 0}, "on_each_pair's_order": {"agree": 4, "disagree": 0, "too_close_to_tell": 2}}, "HSE06 against r²SCAN": {"on_each_member's_sign": {"agree": 4, "disagree": 0}, "on_each_pair's_order": {"agree": 4, "disagree": 0, "too_close_to_tell": 2}, "mean_difference": -0.025, "mean_absolute_difference_as_percent_of_the_mean_size": 1.3, "mean_absolute_difference_in_changes_between_members_as_percent_of_their_mean_size": 5.8}, "PBEsol against r²SCAN": {"on_each_member's_sign": {"agree": 4, "disagree": 0}, "on_each_pair's_order": {"agree": 4, "disagree": 0, "too_close_to_tell": 2}, "mean_difference": -0.143, "mean_absolute_difference_as_percent_of_the_mean_size": 7.7, "mean_absolute_difference_in_changes_between_members_as_percent_of_their_mean_size": 1.7}}}]}